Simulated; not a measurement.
{"title": "A matched pair for the selective deposition of Mo: MoCl₅, with EtOH as the inhibitor, on oxidised Cu and on SiO₂", "precursor": "MoCl₅ [molybdenum pentachloride]", "inhibitor": "EtOH [ethanol]", "co-reactant": "H₂ [hydrogen]", "series": ["Selective deposition: MoCl₅ [molybdenum pentachloride], after EtOH [ethanol], on two surfaces. The first is each member in turn, and the second is amorphous SiO₂ with 4.1 OH per nm²", "Selective deposition: MoCl₅ [molybdenum pentachloride], after each inhibitor, on two surfaces. The first is Cu₂O(100) with 5.6 bridging OH per nm² (a model of copper's native oxide), and the second is amorphous SiO₂ with 4.1 OH per nm²"], "method": "Plane-wave PAW DFT, on periodic slabs. Learned potentials quenched any glass and proposed the poses and paths, and r²SCAN+rVV10 refined the lowest, so it gives the structures, bond lengths and charges. The other functionals' energies are single points on those structures, with hybrids only where the slab has a gap. A lower pose or path may exist, and only a few sorts of first reaction were searched. On a layer those were up to three sorts at what is left of the surface, and one attack on the inhibitor.", "known_errors": "Such calculations failed our test of whether they predict a measured selectivity. A kinetic rule, which we fixed beforehand, turned their energies into a call of growth on one surface, on the other, or with no selectivity. It was right for 22 of 50 published cases (44%), where always saying “no selectivity” is right for 25. Of the 25 selective cases it got 6 and had 3 backwards, and it called 9 of the other 25 selective. Where all the functionals agreed it was right for 19 of 38. On 24 further cases it got 11, as does that same guess. This tests the slabs, the energies and that rule together, and says nothing of any one energy's accuracy. The simpler comparisons of rates that are given here weren't tested themselves, and neither they nor the methods' agreement should be read as a forecast of whether or where a film grows. Each surface is one small, ideal patch, which is taken to stay as it is. A rate is that of the most reactive site that was found, however scarce, so a face with few such sites can seem as reactive as one with many. Steps, grain boundaries, dirt, later reactions, the precursor's decomposition in the gas and the growth of nuclei are left out, so a ratio of first steps' rates isn't a film's selectivity. This method's transition states missed our check against measurements: r²SCAN+rVV10 put 18 of 19, mostly of small molecules on silicon and metals, lower against the gas than experiments do, and was off by 0.38 eV on average (76% of their mean size, or 3.7 decades in a rate at 250 °C), and rev-vdW-DF2 by 0.30 eV (59%). A second check judged r²SCAN+rVV10's mean errors by pass marks that we fixed beforehand. Its measurements are mostly of small molecules, and its desorptions mostly of weakly bound ones, near 200 K. The 55 free-energy barriers to desorption from metals were 22% off, mostly too high, which passes, but is no better than guessing one value for all (rev-vdW-DF2 was 30% off, mostly too low, and misses). Without Au and Ag r²SCAN+rVV10's error is 32%, which would miss. The 31 on bare oxides and graphite were 18% off, which passes (rev-vdW-DF2 was 29% off, and misses). The 20 prefactors of desorption were 1.5 decades off, mostly too high, which only just passes, but is no better than guessing one value for all. The 16 free-energy barriers to a first reaction on metals were 26% off, mostly too low, which misses (rev-vdW-DF2 was 26% off, mostly too low, and misses). The 14 free-energy barriers to a layer's decomposition on metals were 51% off, mostly too high, which misses, and is no better than guessing one value for all (rev-vdW-DF2 was 50% off, and misses). The worst was four times too high, in a perfect layer that left its fragments no free site, and 3 more layers gave no value. The 10 chances that a precursor reacts at a collision were 4.2 decades off, too high in 8, which misses, and is no better than guessing one value for all (rev-vdW-DF2 was 4.0 decades off, too high in 8, and misses). About half of those references are our estimates from the dose that saturates a face, whereas the calculation is for its best site. The 12 chances that H₂ or CH₄ reacts at a collision with a metal were 1.6 decades off, too high in 12, which passes (rev-vdW-DF2 was 1.0 decades off, too high in 10, and passes). The 43 full layers' densities were 27% off, which misses. On metals the outcome was right for 42 of 43 molecules that react on heating, and 18 of 27 that leave whole, which misses. Another 5 of its slowest cases hadn't ended. No rate was checked for a precursor of Mo, Ru or Hf, on a native oxide, or for any precursor on a layer. The SiO₂ slab isn't in its lowest form. The values here count from the slab as it was prepared, unless they say otherwise.", "definitions": "Energies are electronic ones, in eV, with no zero-point term. A binding energy, a top and a reaction energy count from the surface and the molecule apart, and are negative where they lie lower. A reaction's top is its highest saddle, or what stands in for one, and its products may lie higher still. Its barrier is that top above the whole molecule's bound state, as it's given. No barrier was searched between that state and the gas or a path's start, so the desorption barrier is taken as the binding's size. A reaction's values are those of the site where its path was followed, and its product may lie lower at another. A table of the fastest reaction's rates takes each method's own fastest at each temperature. But on a layer each reaction's way in from the gas was followed too, and gives the top where it's the harder step. A layer's loss counts from the intact layer, with any co-reactant apart. It's that of one of the better-held molecules, so a weaker one may go sooner, and the last ones later. A method that has no value for it is given r²SCAN+rVV10's in the fates. Those and the uptakes are a freshly dosed layer's, before any co-reactant. A star marks what is bound to the surface, and ·H a molecule or ligand that has taken up a hydrogen.", "rates": {"about": "Rates are by transition-state theory, from each named method's energies on r²SCAN+rVV10's structures, with a value for each temperature. The spread is the range of the methods' logarithms. rev-vdW-DF2 and optB88-vdW are close kin, so their agreement shows little. Gases are ideal, with their translation, rigid rotation, symmetry number and spin. Calculated vibrations are r²SCAN+rVV10's harmonic ones, of the whole molecule and of the surface's light atoms that it engages. A small imaginary one counts as real, and any under 50 cm⁻¹ is raised to that. Vibrations from the clean face are r²SCAN+rVV10's harmonic ones for the same sort of state without the inhibitor, so they leave out any entropy that crowding takes. Estimated vibrations come from a rule of ours, which turns a gas's rigid motions into soft vibrations and is fitted to calculated ones, so their prefactors are only typical ones. On 919 calculated states, most of them outside that fit, it misses the free energy's thermal part by 12% on average (about 13-fold in a rate at 280 °C), and by far more with bulky ligands, so it's shifted to match a like calculated state where there is one. Every site is taken to cover 0.2 nm², to match the calculated one, to ignore its neighbours and to trap each molecule that strikes it while it's empty. Desorption follows from that by detailed balance. “At once” marks a constant over kT/h, about 10¹³ s⁻¹, where this theory fails and no spread is given. A reaction's rate is how fast an unreacted site is converted for good, if that were its only reaction. A product can fall back until its by-product leaves, or until a further step uses it up, which is assumed to take a second. Only the time that a site spends unreacted is counted, so a rate can exceed that step's. A layer's group that leaves as a molecule counts as lost only once it's in the gas. The rate includes the wait for a molecule, so it can't exceed the collisions, and methods that all reach that limit may still differ on the barrier. Tunnelling, other conformers and a weakly bound molecule's free gliding are left out, so the spread isn't the whole error. These are single steps on an ideal face, and not rates of growth.", "celsius": [250, 400, 550], "pressures_Pa": {"precursor": 10, "inhibitor": 100, "co-reactant": 100}}, "surfaces": {"oxidised Cu": {"is": "Cu₂O(100) with 5.6 bridging OH per nm² (a model of copper's native oxide)", "note": "A real native oxide is disordered, can have Cu(II) at its top, and has the metal beneath it. This slab has none of those, and no Cu that lacks a bond.", "slab's_band_edges_from_the_vacuum_eV": {"r²SCAN+rVV10": {"highest_filled": -4.16, "lowest_empty": -3.0}, "HSE06-D3(BJ)": {"highest_filled": -4.9, "lowest_empty": -2.51}}}, "SiO₂": {"is": "amorphous SiO₂ with 4.1 OH per nm²", "note": "This is one patch of 1.5 nm² of one glass, whose sites differ from each other and from other patches'. It has strained small rings, and hollows about 5 Å deep.", "slab's_band_edges_from_the_vacuum_eV": {"r²SCAN+rVV10": {"highest_filled": -8.15, "lowest_empty": -1.93}, "HSE06-D3(BJ)": {"highest_filled": -9.09, "lowest_empty": -1.75}}}}, "precursor_on_the_clean_surfaces": {"oxidised Cu": {"cell": "1.43 nm², 120 atoms before the gas, 1×1 k-points and 540 eV", "doubts": ["Some of these results are doubtful; see the notes after them."], "whole_molecule": {"held_by": "1 bond between its Mo and the face's O, 1 bond between its Cl and the face's Cu and 2 hydrogen bonds between its Cl and the face's H", "shortest_distances_Å": {"its Mo to the face's O": 2.02, "its Cl to the face's Cu": 2.34, "its Cl to the face's H": 2.41}, "its_most_stretched_bond": "Mo–Cl, by 8%", "bader_charge_of_the_bound_molecule_e": -0.99, "binding_energy_eV": {"r²SCAN+rVV10": -2.88, "rev-vdW-DF2": -1.85, "optB88-vdW": -2.1, "HSE06-D3(BJ)": -2.59, "spread": "1.03 eV (36%)"}, "vibrations": "calculated", "desorption": {"log10_prefactor_per_second_at_400_C": 17.3, "log10_rate_constant_per_second": {"r²SCAN+rVV10": [-9.3, -3.3, 0.4], "rev-vdW-DF2": [0.6, 4.4, 6.7], "optB88-vdW": [-1.7, 2.5, 5.2], "HSE06-D3(BJ)": [-6.5, -1.2, 2.1], "spread": [9.9, 7.7, 6.3]}}}, "fastest_reaction_by_r²SCAN+rVV10_at_400_C": {"equation": "O–H* + MoCl₅ → O–MoCl₄* + HCl", "sort": "exchange of its Cl with the face's O–H", "lengths_at_its_top_Å": {"O–H, parting": 1.51, "H–Cl, forming": 1.38, "Mo–O, forming": 1.98}, "reaction_energy_with_the_by_product_in_the_gas_eV": {"r²SCAN+rVV10": -2.29, "rev-vdW-DF2": -1.66, "optB88-vdW": -1.86, "HSE06-D3(BJ)": -2.23, "spread": "0.63 eV (28%)"}, "desorption_barrier_of_the_by_product_eV": {"r²SCAN+rVV10": 0.49, "rev-vdW-DF2": 0.36, "optB88-vdW": 0.42, "HSE06-D3(BJ)": 0.43, "spread": "0.13 eV (27%)"}, "vibrations": "calculated", "log10_prefactor_per_second_at_400_C": 13.6, "notes_on_the_results": {"doubts": ["A path with a saddle 0.15 eV lower was passed over, for its poorer product or its other stages."]}}, "other_reactions": [{"equation": "MoCl₅ → MoCl₄* + Cl*", "doubts": ["Some of these results are doubtful; see the notes after them."], "notes_on_the_results": {"doubts": ["At 400 °C its product mostly falls back.", "Another proposed path, which might be lower, came to nothing in DFT.", "The total spin changes on its way, and that crossing wasn't calculated.", "Its product is only a shoulder just past the saddle, and no settled form of it was found."]}}], "notes_on_the_results": {"doubts": ["The face has rearranged under the bound molecule, in that 1 of its Cu–O bonds parted. The binding includes that, and no barrier to it was searched for.", "In r²SCAN+rVV10 both the bound molecule and the face have gained spin, so an electron has probably moved between them, and the binding includes that."]}}, "SiO₂": {"cell": "1.45 nm², 101 atoms before the gas, 1×1 k-points and 540 eV", "whole_molecule": {"held_by": "1 bond between its Mo and the face's O and 1 hydrogen bond between its Cl and the face's H", "shortest_distances_Å": {"its Mo to the face's O": 2.28, "its Cl to the face's H": 2.11}, "bader_charge_of_the_bound_molecule_e": -0.04, "binding_energy_eV": {"r²SCAN+rVV10": -1.08, "rev-vdW-DF2": -0.9, "optB88-vdW": -1.18, "HSE06-D3(BJ)": -1.15, "spread": "0.28 eV (26%)"}, "vibrations": "calculated", "desorption": {"log10_prefactor_per_second_at_400_C": 17.6, "log10_rate_constant_per_second": {"r²SCAN+rVV10": [8.3, 10.4, 11.7], "rev-vdW-DF2": [10.0, 11.7, 12.8], "optB88-vdW": [7.4, 9.7, 11.1], "HSE06-D3(BJ)": [7.6, 9.9, 11.3], "spread": [2.6, 2.0, 1.7]}}}, "fastest_reaction_by_r²SCAN+rVV10_at_400_C": {"equation": "O–H* + MoCl₅ → O–MoCl₄* + HCl", "doubts": ["Some of these results are doubtful; see the notes after them."], "sort": "exchange of its Cl with the face's O–H", "lengths_at_its_top_Å": {"O–H, parting": 1.83, "H–Cl, forming": 1.31, "Mo–O, forming": 1.96}, "reaction_energy_with_the_by_product_in_the_gas_eV": {"r²SCAN+rVV10": -0.2, "rev-vdW-DF2": -0.15, "optB88-vdW": -0.4, "HSE06-D3(BJ)": -0.35, "spread": "0.25 eV (125%)"}, "the_same_with_the_product_settled_to_a_lower_form_which_the_rates_do_not_use_eV": {"r²SCAN+rVV10": -0.67, "rev-vdW-DF2": -0.5, "optB88-vdW": -0.65, "HSE06-D3(BJ)": -0.72, "spread": "0.22 eV (33%)"}, "desorption_barrier_of_the_by_product_eV": {"r²SCAN+rVV10": 0.34, "rev-vdW-DF2": 0.31, "optB88-vdW": 0.4, "HSE06-D3(BJ)": 0.37, "spread": "0.09 eV (26%)"}, "vibrations": "calculated", "log10_prefactor_per_second_at_400_C": 13.3, "notes_on_the_results": {"doubts": ["Another proposed path, which might be lower, came to nothing in DFT."]}}, "other_reactions": [{"equation": "MoCl₅ → MoCl₄* + Cl*", "no_result": "DFT followed it, but its top, its product or its rate was unsound, so its values are left out. As calculated it wasn't clearly faster than those that are given, though it might be."}]}}, "inhibitor_on_the_clean_surfaces": {"oxidised Cu": {"cell": "1.43 nm², 120 atoms before the gas, 1×1 k-points and 540 eV", "whole_molecule": {"held_by": "1 hydrogen bond between its O and the face's H and 1 hydrogen bond between its H and the face's O", "shortest_distances_Å": {"its O to the face's H": 1.78, "its H to the face's O": 1.92}, "bader_charge_of_the_bound_molecule_e": -0.01, "binding_energy_eV": {"r²SCAN+rVV10": -0.78, "rev-vdW-DF2": -0.67, "optB88-vdW": -0.76, "HSE06-D3(BJ)": -0.74, "spread": "0.11 eV (14%)"}, "vibrations": "calculated", "desorption": {"log10_prefactor_per_second_at_400_C": 16.4, "log10_rate_constant_per_second": {"r²SCAN+rVV10": [10.1, 11.5, 12.4], "rev-vdW-DF2": [11.1, 12.3, 13.0], "optB88-vdW": [10.2, 11.6, 12.5], "HSE06-D3(BJ)": [10.4, 11.8, 12.6], "spread": [1.0, 0.8, 0.6]}}}, "fastest_reaction_by_r²SCAN+rVV10_at_400_C": {"equation": "OH* + EtOH → OEt* + H₂O", "doubts": ["Some of these results are doubtful; see the notes after them."], "sort": "condensation of its O–H with the face's O–H group", "lengths_at_its_top_Å": {"O–H, parting": 1.02, "O–H, forming": 1.53, "Cu–O, forming": 2.27}, "reaction_energy_with_the_by_product_in_the_gas_eV": {"r²SCAN+rVV10": -0.18, "rev-vdW-DF2": -0.14, "optB88-vdW": -0.21, "HSE06-D3(BJ)": -0.19, "spread": "0.07 eV (39%)"}, "desorption_barrier_of_the_by_product_eV": {"r²SCAN+rVV10": 0.53, "rev-vdW-DF2": 0.38, "optB88-vdW": 0.42, "HSE06-D3(BJ)": 0.38, "spread": "0.15 eV (28%)"}, "vibrations": "calculated", "log10_prefactor_per_second_at_400_C": 12.1, "notes_on_the_results": {"doubts": ["Its top is that of an earlier step, on the one way that DFT traced back from its path's start, and another way might be lower."]}}, "other_reactions": [{"equation": "EtOH → OEt* + H*, by O–H scission", "doubts": ["Some of these results are doubtful; see the notes after them."], "notes_on_the_results": {"doubts": ["At 400 °C its product mostly falls back.", "Its reaction energy is that of a lower form of the product, to which no way was calculated."]}}]}, "SiO₂": {"cell": "1.45 nm², 101 atoms before the gas, 1×1 k-points and 540 eV", "whole_molecule": {"held_by": "1 hydrogen bond between its O and the face's H and 1 hydrogen bond between its H and the face's O", "shortest_distances_Å": {"its O to the face's H": 1.59, "its H to the face's O": 1.91}, "bader_charge_of_the_bound_molecule_e": 0.04, "binding_energy_eV": {"r²SCAN+rVV10": -1.0, "rev-vdW-DF2": -0.98, "optB88-vdW": -1.11, "HSE06-D3(BJ)": -1.01, "ωB97M-V": -0.96, "spread": "0.15 eV (15%)"}, "vibrations": "calculated", "desorption": {"log10_prefactor_per_second_at_400_C": 16.8, "log10_rate_constant_per_second": {"r²SCAN+rVV10": [8.3, 10.2, 11.4], "rev-vdW-DF2": [8.5, 10.4, 11.5], "optB88-vdW": [7.3, 9.4, 10.7], "HSE06-D3(BJ)": [8.2, 10.1, 11.3], "ωB97M-V": [8.7, 10.5, 11.6], "spread": [1.4, 1.1, 0.9]}}}, "fastest_reaction_by_r²SCAN+rVV10_at_400_C": {"equation": "OH* + EtOH → OEt* + H₂O", "doubts": ["Some of these results are doubtful; see the notes after them."], "sort": "condensation of its O–H with the face's O–H group", "lengths_at_its_top_Å": {"O–H, parting": 1.16, "Si–O, forming": 1.79, "H–O, forming": 1.18}, "reaction_energy_with_the_by_product_in_the_gas_eV": {"r²SCAN+rVV10": -0.16, "rev-vdW-DF2": -0.16, "optB88-vdW": -0.21, "HSE06-D3(BJ)": -0.16, "ωB97M-V": -0.19, "spread": "0.05 eV (31%)"}, "desorption_barrier_of_the_by_product_eV": "The products lie under 0.1 eV higher apart than where the path ended, which may be a strained state.", "vibrations": "calculated", "log10_prefactor_per_second_at_400_C": 11.5, "notes_on_the_results": {"doubts": ["A stretch of its way has no located saddle, and a higher one may lie there.", "One of its bonds parts where no saddle was located, so its saddle is that of another stage."]}}, "other_reactions": [{"equation": "EtOH → OEt* + H*, by O–H scission, opening one of the face's Si–O bonds", "notes_on_the_results": {"doubts": ["At 400 °C its product mostly falls back.", "A path with a saddle 0.37 eV lower was passed over, for its poorer product or its other stages."]}}]}}, "inhibitor_layers": {"oxidised Cu": {"form": "a layer of C₂H₅O from EtOH, held by O–Cu bonds, in place of some of the face's OH (EtOH + OH* → C₂H₅O* + H₂O)", "molecules_in_the_cell": 8, "molecules_per_nm2": 5.6, "height_Å": 2.8, "bonds_to_the_face": {"O–Cu": {"for_each_molecule": 2.0, "mean_Å": 1.85}}, "share_of_the_face_hidden_from_above": 0.93, "widest_opening_from_above_Å": 0.6, "widest_opening_with_one_missing_Å": 3.1, "energy_of_adding_the_first_eV": {"r²SCAN+rVV10": -0.18, "rev-vdW-DF2": -0.14, "optB88-vdW": -0.21, "HSE06-D3(BJ)": -0.2, "spread": "0.07 eV (39%)"}, "loss_by_heat": {"equation": "C₂H₅O* → C₂H₄ + OH*", "reaction_energy_with_the_by_product_in_the_gas_eV": {"r²SCAN+rVV10": 0.98, "rev-vdW-DF2": 0.85, "optB88-vdW": 0.93, "HSE06-D3(BJ)": 0.98, "spread": "0.13 eV (13%)"}, "vibrations": "calculated", "log10_rate_per_molecule_per_second": {"r²SCAN+rVV10": [-8.3, -3.5, -0.3], "rev-vdW-DF2": [-8.5, -3.6, -0.5], "optB88-vdW": [-9.0, -4.0, -0.8], "HSE06-D3(BJ)": [-14.9, -8.5, -4.5], "spread": [6.6, 5.0, 4.2]}}, "loss_by_H₂": {"equation": "C₂H₅O* + H₂ → EtOH + H*", "reaction_energy_with_the_by_product_in_the_gas_eV": {"r²SCAN+rVV10": 0.32, "rev-vdW-DF2": 0.25, "optB88-vdW": 0.46, "HSE06-D3(BJ)": 0.2, "spread": "0.26 eV (81%)"}, "vibrations": "calculated", "log10_rate_per_molecule_per_second": {"r²SCAN+rVV10": [-7.0, -4.6, -3.0], "rev-vdW-DF2": [-7.9, -5.3, -3.6], "optB88-vdW": [-8.3, -5.6, -3.9], "HSE06-D3(BJ)": [-7.6, -5.1, -3.4], "spread": [1.3, 1.0, 0.9]}}}, "SiO₂": {"form": "a layer of C₂H₅O from EtOH, held by O–Si bonds, in place of some of the face's OH (EtOH + OH* → C₂H₅O* + H₂O)", "molecules_in_the_cell": 5, "molecules_per_nm2": 3.4, "height_Å": 2.1, "bonds_to_the_face": {"O–Si": {"for_each_molecule": 1.0, "mean_Å": 1.61}}, "hydrogen_bonds": {"the face's O–H to its O": {"for_each_molecule": 0.2, "mean_Å": 2.04}}, "share_of_the_face_hidden_from_above": 0.62, "widest_opening_from_above_Å": 4.2, "widest_opening_with_one_missing_Å": 4.8, "face's_protons_left_in_the_cell": {"O–H": 1}, "energy_of_adding_the_first_eV": {"r²SCAN+rVV10": -0.2, "rev-vdW-DF2": -0.21, "optB88-vdW": -0.29, "HSE06-D3(BJ)": -0.23, "ωB97M-V": -0.24, "spread": "0.09 eV (45%)"}, "loss_by_heat": {"equation": "C₂H₅O* + H* → EtOH", "doubts": ["Some of these results are doubtful; see the notes after them."], "reaction_energy_with_the_by_product_in_the_gas_eV": {"r²SCAN+rVV10": 2.22, "rev-vdW-DF2": 2.04, "optB88-vdW": 2.22, "HSE06-D3(BJ)": 2.13, "ωB97M-V": 2.23, "spread": "0.19 eV (9%)"}, "vibrations": "calculated", "log10_rate_per_molecule_per_second": {"r²SCAN+rVV10": [-3.4, 0.7, 3.0], "rev-vdW-DF2": [-1.8, 1.7, 3.7], "optB88-vdW": [-3.4, 0.9, 3.3], "HSE06-D3(BJ)": [-2.7, 0.9, 3.1], "ωB97M-V": [-3.6, 0.3, 2.6], "spread": [1.8, 1.4, 1.1]}, "notes_on_the_results": {"doubts": ["Another proposed path, which might be lower, came to nothing in DFT.", "The step C₂H₅O* + H* → EtOH uses up a cell's 1 remaining acidic H, so by itself it can take at most 1 of its 5 molecules, and only thins the layer."]}}, "loss_by_H₂": {"equation": "C₂H₅O* + H₂ → EtOH + H*", "doubts": ["Some of these results are doubtful; see the notes after them."], "reaction_energy_with_the_by_product_in_the_gas_eV": {"r²SCAN+rVV10": 1.33, "rev-vdW-DF2": 1.22, "optB88-vdW": 1.37, "HSE06-D3(BJ)": 1.21, "ωB97M-V": 1.31, "spread": "0.16 eV (12%)"}, "vibrations": "calculated", "log10_rate_per_molecule_per_second": {"r²SCAN+rVV10": [-17.4, -12.7, -9.7], "rev-vdW-DF2": [-16.9, -12.3, -9.4], "optB88-vdW": [-17.4, -12.7, -9.7], "HSE06-D3(BJ)": [-17.2, -12.5, -9.5], "ωB97M-V": [-18.4, -13.4, -10.3], "spread": [1.5, 1.1, 0.9]}, "notes_on_the_results": {"doubts": ["One of its bonds parts where no saddle was located, so its saddle is that of another stage."]}}, "notes_on_the_results": {"doubts": ["By r²SCAN+rVV10 this form wouldn't be taken up in 100 s at 100 Pa and then stay for a second, between 100 and 300 °C, so the layer may not form."]}}}, "precursor_on_a_full_layer": {"oxidised Cu": {"cell": "1.43 nm², with 168 atoms in the slab and its layer, 1×1 k-points and a cutoff of 540 eV", "doubts": ["Some of these results are doubtful; see the notes after them."], "not_searched": ["The layer leaves no site for exchange of its Cl with the face's O–H.", "The clean face's reaction MoCl₅ → MoCl₄* + Cl* wasn't searched here."], "whole_molecule": {"held_by": "the charge that it has traded with the surface, with no bond or hydrogen bond, going by distances", "shortest_distances_Å": {"its Mo to an inhibitor's H": 2.84}, "height_of_its_Mo_above_the_undisturbed_layer's_highest_heavy_atom_Å": 3.1, "bader_charge_of_the_bound_molecule_e": -0.61, "binding_energy_eV": {"r²SCAN+rVV10": -1.11, "rev-vdW-DF2": -0.85, "optB88-vdW": -1.08, "HSE06-D3(BJ)": -0.8, "spread": "0.31 eV (28%)"}, "vibrations": "estimated", "desorption": {"log10_prefactor_per_second_at_400_C": 16.5, "log10_rate_constant_per_second": {"r²SCAN+rVV10": [7.2, 9.3, 10.6], "rev-vdW-DF2": [9.7, 11.3, 12.2], "optB88-vdW": [7.5, 9.6, 10.8], "HSE06-D3(BJ)": [10.2, 11.6, 12.5], "spread": [3.0, 2.3, 1.9]}}}, "notes_on_the_results": {"doubts": ["The bound precursor is partly or wholly an ion, with no bond to the face or the layer. Such ions repel, so this binding holds only for about one to a cell, and doesn't show that they would fill the sites."]}}, "SiO₂": {"note": "These take the layer as given, though r²SCAN+rVV10 doesn't show it to stay at 250 or 400 or 550 °C.", "cell": "1.45 nm², with 131 atoms in the slab and its layer, 1×1 k-points and a cutoff of 540 eV", "not_searched": ["The clean face's reaction MoCl₅ → MoCl₄* + Cl* wasn't searched here."], "whole_molecule": {"held_by": "no bond or hydrogen bond, going by distances", "shortest_distances_Å": {"its Cl to an inhibitor's H": 2.81}, "height_of_its_Mo_above_the_undisturbed_layer's_highest_heavy_atom_Å": 0.0, "bader_charge_of_the_bound_molecule_e": 0.0, "binding_energy_eV": {"r²SCAN+rVV10": -0.63, "rev-vdW-DF2": -0.55, "optB88-vdW": -0.85, "HSE06-D3(BJ)": -0.81, "spread": "0.30 eV (48%)"}, "vibrations": "estimated", "desorption": {"log10_prefactor_per_second_at_400_C": 16.5, "log10_rate_constant_per_second": {"r²SCAN+rVV10": [11.9, 13.0, "at once"], "rev-vdW-DF2": [12.6, "at once", "at once"], "optB88-vdW": [9.7, 11.2, 12.2], "HSE06-D3(BJ)": [10.1, 11.6, 12.4], "spread": [2.9, null, null]}}}, "fastest_reaction_by_r²SCAN+rVV10_at_400_C": {"equation": "[C₂H₅O]* + MoCl₅ → Cl* + [C₂H₅O]MoCl₄, where the inhibitor's group is in square brackets", "sort": "an attack at the O that anchors the inhibitor, with a ligand going to the face's Si", "lengths_at_its_top_Å": {"Mo–Cl, parting": 2.57, "O–Si, parting": 2.4, "Mo–O, forming": 1.91, "Cl–Si, forming": 2.2}, "reaction_energy_with_the_by_product_in_the_gas_eV": {"r²SCAN+rVV10": -0.01, "rev-vdW-DF2": 0.01, "optB88-vdW": 0.09, "HSE06-D3(BJ)": -0.03, "spread": "0.12 eV"}, "desorption_barrier_of_the_by_product_eV": {"r²SCAN+rVV10": 0.77, "rev-vdW-DF2": 0.71, "optB88-vdW": 1.03, "HSE06-D3(BJ)": 0.89, "spread": "0.32 eV (42%)"}, "vibrations": "calculated and estimated", "log10_prefactor_per_second_at_400_C": 11.1}, "other_reactions": [{"equation": "O–H* + MoCl₅ → O–MoCl₄* + HCl", "doubts": ["Some of these results are doubtful; see the notes after them."], "r²SCAN+rVV10": {"reaction_energy_with_the_by_product_in_the_gas_eV": 0.05}, "notes_on_the_results": {"doubts": ["Other bonds changed too, or an inhibitor was pushed up, and the energies include that."]}}]}}, "precursor_on_a_layer_with_one_molecule_missing": {"oxidised Cu": {"cell": "1.43 nm², with 162 atoms in the slab and its layer, 1×1 k-points and a cutoff of 540 eV", "not_searched": ["The clean face's reaction MoCl₅ → MoCl₄* + Cl* wasn't searched here."], "whole_molecule": {"held_by": "bonding of its Mo to the face's O and bonding of its Cl to the face's Cu", "shortest_distances_Å": {"its Cl to the face's Cu": 2.57, "its Mo to the face's O": 2.26}, "height_of_its_Mo_above_the_undisturbed_layer's_highest_heavy_atom_Å": 0.1, "bader_charge_of_the_bound_molecule_e": -0.89, "binding_energy_eV": {"r²SCAN+rVV10": -1.93, "rev-vdW-DF2": -1.1, "optB88-vdW": -1.41, "HSE06-D3(BJ)": -1.79, "spread": "0.83 eV (43%)"}, "vibrations": "estimated", "desorption": {"log10_prefactor_per_second_at_400_C": 17.4, "log10_rate_constant_per_second": {"r²SCAN+rVV10": [-0.7, 3.4, 5.9], "rev-vdW-DF2": [7.3, 9.6, 11.0], "optB88-vdW": [4.2, 7.2, 9.1], "HSE06-D3(BJ)": [0.6, 4.4, 6.8], "spread": [8.0, 6.2, 5.1]}}}, "other_reactions": [{"equation": "O–H* + MoCl₅ → O–MoCl₄* + HCl", "doubts": ["Some of these results are doubtful; see the notes after them."], "r²SCAN+rVV10": {"reaction_energy_with_the_by_product_in_the_gas_eV": -1.24}, "notes_on_the_results": {"doubts": ["Its saddle wasn't followed down to the reactants and the products.", "In DFT its products didn't keep the equation's bonds while they lay together on the surface, so only their energy apart is given."]}}]}, "SiO₂": {"note": "These take the layer as given, though r²SCAN+rVV10 doesn't show it to stay at 250 or 400 or 550 °C.", "cell": "1.45 nm², with 125 atoms in the slab and its layer, 1×1 k-points and a cutoff of 540 eV", "not_searched": ["The clean face's reaction MoCl₅ → MoCl₄* + Cl* wasn't searched here."], "whole_molecule": {"held_by": "bonding of its Mo to the face's O", "shortest_distances_Å": {"its Mo to the face's O": 2.25}, "height_of_its_Mo_above_the_undisturbed_layer's_highest_heavy_atom_Å": 1.5, "bader_charge_of_the_bound_molecule_e": -0.09, "binding_energy_eV": {"r²SCAN+rVV10": -1.08, "rev-vdW-DF2": -0.94, "optB88-vdW": -1.16, "HSE06-D3(BJ)": -1.12, "spread": "0.22 eV (20%)"}, "vibrations": "estimated", "desorption": {"log10_prefactor_per_second_at_400_C": 17.6, "log10_rate_constant_per_second": {"r²SCAN+rVV10": [7.7, 9.9, 11.3], "rev-vdW-DF2": [9.0, 11.0, 12.2], "optB88-vdW": [6.9, 9.3, 10.8], "HSE06-D3(BJ)": [7.4, 9.7, 11.1], "spread": [2.1, 1.7, 1.4]}}}, "other_reactions": [{"equation": "[C₂H₅O]* + MoCl₅ → Cl* + [C₂H₅O]MoCl₄, where the inhibitor's group is in square brackets", "r²SCAN+rVV10": {"reaction_energy_with_the_by_product_in_the_gas_eV": -0.03}}]}}, "comparison": {"about": "These are calculated steps on ideal slabs, and no forecast of whether or where a film grows, even where the methods agree. A rule that we built on such steps called 22 of 50 published cases of selective deposition rightly (44%), where always saying “no selectivity” gets 25. What follows comes from the same states as the rates above. The precursor's uptake is how often an empty site gains it for at least a second. Where the bound molecule stays that long, every collision is assumed to count, less any that a calculated saddle before that state turns back. Otherwise it's the collisions times the chance of its likeliest reaction that leaves its central atom there. It has a range where a product can fall back or carry that atom off, or where the whole molecule, if it ignored its neighbours, would fill most sites but leaves within a second, as the further step that uses that state up takes a second or no time. Where r²SCAN+rVV10 has a by-product leave within that second, its calculated exit is the further step, and gives no range. By our own criterion the inhibitor stays where a lone molecule takes the layer's form within 100 s at 100 Pa, and then can't return to the gas within a second. A form that loses an H to a metal, or an acidic one to a bare metallic nitride's N or a metal's adsorbed O (whose hop to the metal is assumed), stays instead unless it's over 0.2 eV uphill in free energy, with that H adsorbed or gone as H₂ at 0.1 Pa, and always where we lack the H's energy. The layer is then taken to be complete, unless heat removes one of its molecules, or takes one over the top of a scission on a metal (other than a β hydrogen's), within a second, which may only thin it, and the precursor then has no rate. Nor has it where a form that wouldn't last crosses such a top, or loses one of two fragments other than H, sooner than it returns to the gas. Otherwise, where no form stays the surface is taken to be clean, though a few molecules may still break there, and where only another form does, whose layer wasn't calculated, the precursor has no rate. A layer is full by our own cut-off on what a further molecule gains, and a missing molecule's site is as it was before the inhibitor came. Further bonds, cross-links and reactions of a molecule's leftover ligands are left out, and only a few sorts of loss were searched. A form that has given off a by-product is assumed not to return, though on a hydroxylated oxide it might, by taking a neighbouring OH's proton.", "the_inhibitor's_fate": {"oxidised Cu": {"r²SCAN+rVV10": ["stays", "stays", "stays"], "rev-vdW-DF2": ["stays", "stays", "stays"], "optB88-vdW": ["stays", "stays", "stays"], "HSE06-D3(BJ)": ["stays", "stays", "stays"]}, "SiO₂": {"r²SCAN+rVV10": ["reacts too slowly to stay", "is thinned by heat", "is thinned by heat"], "rev-vdW-DF2": ["reacts too slowly to stay", "reacts too slowly to stay", "is thinned by heat"], "optB88-vdW": ["reacts too slowly to stay", "is thinned by heat", "is thinned by heat"], "HSE06-D3(BJ)": ["reacts too slowly to stay", "reacts too slowly to stay", "reacts too slowly to stay"], "ωB97M-V": ["reacts too slowly to stay", "reacts too slowly to stay", "reacts too slowly to stay"]}}, "log10_of_the_precursor's_uptake_on_oxidised Cu_over_that_on_SiO₂": {"without the inhibitor": {"r²SCAN+rVV10": [1.0, 1.8, 2.2], "rev-vdW-DF2": [2.0, 2.5, 2.8], "optB88-vdW": [0.0, 0.4, 1.0], "HSE06-D3(BJ)": [0.3, 1.1, 1.6], "spread": [2.0, 2.1, 1.8]}}, "at_400_C": {"the inhibitor": "By r²SCAN+rVV10, on oxidised Cu the inhibitor stays, and on SiO₂ it is thinned by heat. On SiO₂ heat removes a better-held molecule of the layer in very roughly 10^-1 s (C₂H₅O* + H* → EtOH, +2.2 eV), but that uses up the acidic H, and so only thins it. What that leaves can differ from the calculated gap. By rev-vdW-DF2, HSE06-D3(BJ) and ωB97M-V, on SiO₂ it reacts too slowly to stay.", "without the inhibitor": "By r²SCAN+rVV10, on oxidised Cu the precursor binds by 2.9 eV and stays, and is assumed to be taken up at every collision, which is an upper limit, as any barrier on its way in is left out. On oxidised Cu the face has to rearrange to reach its bound state. On SiO₂ the precursor is taken up by reacting (O–H* + MoCl₅ → O–MoCl₄* + HCl), at about 10^2 s⁻¹. On SiO₂ that reaction may have an easier way than the one that is given, so the rate may be too low. Its calculated uptake is at least tenfold faster on oxidised Cu by r²SCAN+rVV10, rev-vdW-DF2 and HSE06-D3(BJ), but within tenfold on the two by optB88-vdW. It's over 1 s⁻¹ on both by all 4 methods."}}, "run_times": {"about": "Measured hours of all the calculations that this pair draws on, most of which other records share. A card is a GPU.", "programs": ["dft", "dft", "PET-MAD-S 1.6.0", "simple-dftd3 1.7"], "r²SCAN+rVV10": {"core_hours": 940.87}, "rev-vdW-DF2": {"core_hours": 56.97}, "optB88-vdW": {"core_hours": 65.46}, "HSE06-D3(BJ)": {"core_hours": 292.14, "card_hours": 0.36}, "ωB97M-V": {"core_hours": 0.88, "card_hours": 0.2}, "searches, and other runs": {"core_hours": 477.71, "card_hours": 0.3}}}